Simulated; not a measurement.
{"formula": "LaAgZn", "space_group": "Pnma", "property": "orbital make-up of the electronic states", "method": {"name": "r²SCAN, with Löwdin's projections of the states", "program": "our DFT code", "known_error": "In our tests on 61 crystals, our DFT code and VASP agreed within 0.05 eV on a centre and 1 point on a share nine times in ten, but another choice of orbitals often changes a share by 10 to 60% of itself, and typically moves a centre by 0.1 eV, or by 0.3 for an early metal's d and 0.7 for a metal's p."}, "notes": ["Our DFT code projects the states on free atoms' orbitals, made orthogonal by Löwdin's method, and our own script averages over energy, so counts and shares are approximate.", "A shell's centre is the mean energy of the middle 80% of its filled states, over all its element's atoms, and its marks are the means around their 10% and 90% points. Its count includes its share of the bonds, so a formally empty shell has one too.", "In our tests against measurement (in arXiv:1505.05245 and arXiv:2007.11150), r²SCAN put the d states of Zn and Cd 1.6 to 3.2 eV too high.", "Energies are from the Fermi level, and states are counted down to −12 eV, or −17 for La 5d and Zn 3d. A shell may have gaps between its marks, so its centre is a mean and needn't be a level. Weight in a distant band can pull a mark far out, and the centre too.", "Densities of states are of both spins, and are converged to about 5%, except beside narrow peaks and in dips. Those at the Fermi level are averaged over about 0.1 eV, so beside a steep edge they take in its tail.", "The rest of the states lies in shells that aren't named, such as most elements' outer s, or in no orbital, as between the atoms. Most metals' empty p shells aren't projected on, so their neighbours' counts and shares take in part of that weight.", "The d shell of La is wide enough to take in part of the neighbours' states, so its weight in the filled states and at the Fermi level can be too high.", "The f shell of La is empty in the free atom, so its count is mixed in from other states, and its weight in the filled states and at the Fermi level depends much on the projection."], "caution": "The crystal's structure or ground state is in some doubt; see the notes after the results.", "structure": {"cell": {"a": 7.364, "b": 4.731, "c": 8.008}, "sites": [["La", "4c", 0.007, 0.25, 0.2158], ["Ag", "4c", 0.2917, 0.25, 0.9144], ["Zn", "4c", 0.1973, 0.25, 0.582]], "relaxed_in": "r²SCAN", "starting_structure": "a calculated one from the Alexandria database"}, "values": {"filled_shells": {"La 5d": {"electrons_per_atom": 2.6, "centre_eV": -1.91, "lower_mark_eV": -5.5, "upper_mark_eV": -0.2}, "La 4f": {"electrons_per_atom": 0.2, "centre_eV": -1.39, "lower_mark_eV": -5.4, "upper_mark_eV": -0.1}, "Ag 4d": {"electrons_per_atom": 9.7, "centre_eV": -5.19, "lower_mark_eV": -5.9, "upper_mark_eV": -4.7}, "Zn 3d": {"electrons_per_atom": 9.9, "centre_eV": -7.34, "lower_mark_eV": -7.4, "upper_mark_eV": -7.1}}, "states_at_the_fermi_level_per_eV_per_atom": 0.59, "mean_states_per_eV_per_atom_in_ranges_from_the_fermi_level": {"−1.5 to 0 eV": 0.53, "−0.3 to 0 eV": 0.72, "0 to 0.3 eV": 0.71, "0 to 1.5 eV": 0.78}, "shares_at_the_fermi_level_percent": {"La 5d": 58, "La 4f": 7, "Ag 4d": 3, "the rest": 32}, "states_at_the_fermi_level_per_eV_per_atom_of_its_element": {"La 5d": 1.02, "La 4f": 0.12, "Ag 4d": 0.045, "Zn 3d": 0.006}}, "ground_state": {"method": "r²SCAN", "program": "our DFT code", "energy_above_hull_meV_per_atom": 6, "magnetic_order": "none"}, "notes_on_the_results": {"notes": ["Within 1.5 eV of the Fermi level the density of states, per eV and atom and averaged over about 0.1 eV, is highest (1.07) at +0.35 eV. It stays above half of that from −0.83 to +1.08 eV. Within 1.5 eV of the Fermi level it is lowest (0.25) at −1.20 eV.", "The remaining notes are on the crystal's structure and ground state.", "The crystal lies 6 meV per atom above another structure of this formula, one built by analogy with a form of CeAgGa, in space group Imm2."]}, "run_times": {"this_property": ["Our DFT code, r²SCAN single point with density of states (12 atoms, 200 k-points, 1,008-point k-mesh for the density of states): 62 s on 16 vCPUs (Intel Xeon)."]}}